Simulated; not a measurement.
{"formula": "Th2Zn17", "space_group": "R-3m", "property": "Seebeck coefficient against doping and temperature", "of": {"carriers": "holes"}, "method": {"name": "Boltzmann equation at a constant relaxation time, on HSE06's bands with spin–orbit coupling, as our own script fitted them to its levels and r²SCAN's", "program": "The DFT code and BoltzTraP2 26.3.1", "known_error": "In our tests on five undoped semimetals at 300 K, it had the wrong sign in two, and missed the measured coefficients by 8 to 79 μV/K, while it gave another, Fe₂VAl, a false gap of about 1 eV. In later tests with the DFT code on ScAs and WSi₂, whose bands overlap by over 1 eV, it had the right signs, and missed their small coefficients by up to 7 μV/K. Our only test on a doped crystal whose bands overlap by over 0.1 eV in r²SCAN was Cu₃SbSe₄, which is really a semiconductor, and there it missed measured coefficients by up to 370 μV/K."}, "notes": ["Each mass is that of one parabolic band with as many holes and the same conductivity or Seebeck coefficient. Those are of the holes alone, and count the undoped crystal's own among them.", "The values without an axis are for grains of all orientations side by side.", "While one sign of carrier conducts, the coefficient depends on how the relaxation time changes with energy, and not on its length. The second set of values has scattering in proportion to the density of states, which in doped crystals missed measurements by more, nearly always falling short, and sometimes had the wrong sign. Among undoped semimetals it had the measured sign in CoSi, NbP, NbAs, TaAs and ScAs, but on r²SCAN's bands not in Fe₂VAl.", "Doping only moves the Fermi level in the static crystal's bands, which is crude at 10²¹ per cm³. Phonon drag and polarons are left out, and whether the crystal can be so doped or so heated isn't calculated."], "caution": "Some of these results are doubtful; see the notes after them.", "values": {"seebeck_coefficient_microvolt_per_K": null}, "structure": {"cell": {"a": 8.959, "c": 13.078}, "sites": [["Th", "6c", 0, 0, 0.3377], ["Zn", "6c", 0, 0, 0.0983], ["Zn", "9d", 0.5, 0, 0.5], ["Zn", "18f", 0.2904, 0, 0], ["Zn", "18h", 0.1636, 0.8364, 0.487]], "relaxed_in": "r²SCAN", "starting_structure": "a calculated one from the Materials Project"}, "ground_state": {"method": "r²SCAN", "program": "dft", "energy_above_hull_meV_per_atom": 0, "magnetic_order": "none"}, "notes_on_the_results": {"notes": ["The interpolation misses further points by about 13 meV and puts a band edge 66 meV beyond every calculated level, which is more than our check allows. So the figures are only a guide, and aren't counted as this crystal's values.", "The bands are r²SCAN's, corrected by a fit to HSE06's own levels at 60 k-points. Near the edges the fit misses a point that is left out of it by about 24 meV, on average.", "The bands have an overlap of 1.18 eV, against an overlap of 0.94 eV in r²SCAN with spin–orbit coupling. A narrow gap or an overlap can change much with the method, and these results with it. HSE06 places f bands only roughly, so these results would be unreliable if the narrow f bands of Th lay near a band edge, which this calculation doesn't tell.", "Within 0.3 eV of their top, the valence bands have maxima at the zone-boundary point k = (0, 0.5, 1) (3 valleys). Here k is in the reciprocal axes of the conventional cell. Valleys with a barrier of under 15 meV between them count as one.", "BoltzTraP2 interpolated the bands from 695 k-points that symmetry leaves distinct, and misses further points in and around the overlap by about 13 meV.", "If the real crystal has a gap, even HSE06 may leave it too narrow or closed, since the structure was relaxed without one, which can move the bonds that set it.", "The undoped crystal's own electrons and holes change the coefficient by 10 μV/K or more up to 10²¹ per cm³ at 300 K, up to 10²¹ at 600 K and up to 10²¹ at 900 K, and the second set's often at heavier doping and lower temperature too. Those values hang on the overlap, and on giving electrons and holes the same relaxation time.", "The undoped values hang on the overlap, and the coefficient above all on the assumption that electrons and holes have the same relaxation time. At 300 K the two sets disagree even in its sign, so the bands alone don't settle it.", "The highest power factor is sought among the dopings of 10¹⁷ to 10²¹ per cm³ that give the coefficient the carriers' own sign, and leave the Fermi level within 0.5 eV of the overlap. At 300, 600 and 900 K its coefficient is under 100 μV/K in size, so the carriers' own conduction of heat would leave a poor thermoelectric."]}, "run_times": {"this_property": ["r²SCAN+SOC single point with band energies, 18 runs (19 atoms, 175 k-points): from 36 s (bands at 52 k-points) to 1.9 min (bands at 57 k-points) on 16 vCPUs, summing to 20 min.", "Gaussian-process model of a hybrid's correction to the bands, 5 runs: 2 s each on 4 vCPUs (AMD EPYC), summing to 10 s.", "HSE06+SOC single point with band energies, 9 runs (19 atoms, 3×3×3 k-mesh, bands at 6 k-points, light settings): 2.8 to 5.7 min each on 32 vCPUs (Intel Xeon), summing to 37 min.", "BoltzTraP2, band interpolation and Boltzmann transport (19 atoms, 16 bands, 695 irreducible k-points): 19 s on 4 vCPUs (AMD EPYC).", "BoltzTraP2, band interpolation and search for valleys (19 atoms, 16 bands, 695 irreducible k-points): 14 s on 4 vCPUs (AMD EPYC).", "Together these used 25 vCPU-hours."]}}